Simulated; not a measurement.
{"formula": "CaMgGeO4", "space_group": "Pnma", "property": "thermal expansion", "method": {"name": "the quasi-harmonic approximation to first order (Grüneisen's relation), by finite displacements in r²SCAN", "program": "The DFT code for the forces and stresses, with our own scripts for the phonons and their sums", "known_error": "In our test of r²SCAN on 31 insulators without moments, mostly simple and all bonded in three dimensions, the mean coefficient near 300 K was typically 9% from the measured one, and nine in ten were within 20%, while the seven whose axes were compared, all uniaxial, were typically 1 × 10⁻⁶/K off along an axis and 4 at worst, which a crystal that expands more may exceed."}, "notes": ["The phonons are frozen waves at 2 special wavevectors, in supercells of up to 56 atoms, with the crystal pulled and pushed by up to 0.8%.", "The modes and the stiffness are kept as at 0 K, so above 300 K a real crystal's coefficient usually rises further than these do.", "The full quasi-harmonic approximation, which lets the crystal soften as it swells and here, as a simplification, takes each frequency as a straight line in the strain, tends to overshoot in insulators.", "The listed modes are at the volume of 0 K, and their Grüneisen parameters are for pressure from all sides. A single mode's is less sure than a group's, above all at a low frequency.", "Left out are defects, melting and other changes of phase, and any anharmonicity beyond the modes' shift with strain.", "A mean coefficient is over the directions, and at one temperature unless a range is named. The bulk moduli are Reuss's bound. Those at 0 and 300 K are the static lattice's at those temperatures' volumes, so they have only the softening that comes from swelling. The modes are grouped by frequency, and their Grüneisen parameters are weighted by heat capacity. Those, the thermal pressures and any compliances are at the volume of 0 K with zero-point motion, and the mean coefficient is the thermal pressure over three times the modulus there.", "Wavevectors q are in the reciprocal axes of the conventional cell.", "The remaining notes are on the crystal's structure and ground state.", "The gap in r²SCAN is typically 20 to 30% too narrow, by our tests."], "values": {"mean_linear_expansion_at_300_K_1e-6_per_K": 9.4, "expansion_by_axis_at_300_K_1e-6_per_K": {"a": 10.3, "b": 11.1, "c": 6.6}, "thermal_pressure_by_axis_at_300_K_MPa_per_K": {"a": 2.7, "b": 3.0, "c": 2.9}, "compliances_at_0_K_per_TPa": {"S11": 8.6, "S22": 7.91, "S33": 5.23, "S12": -2.93, "S13": -1.42, "S23": -1.52}, "mean_linear_expansion_by_temperature_1e-6_per_K": {"100 K": 3.2, "200 K": 7.4, "300 K": 9.4, "400 K": 10.3, "500 K": 10.8, "700 K": 11.3, "1000 K": 11.6, "1300 K": 11.7}, "mean_linear_expansion_from_300_to_1000_K_1e-6_per_K": 11.0, "fully_quasi_harmonic_expansion_at_300_K_1e-6_per_K": 9.7, "mean_gruneisen_parameter_at_300_K": 1.16, "mean_frequency_by_third_of_the_modes_cm-1": {"lowest": 173, "middle": 335, "highest": 618}, "gruneisen_parameter_by_third_of_the_modes": {"lowest": 1.0, "middle": 1.6, "highest": 0.8}, "part_of_mean_expansion_by_third_of_the_modes_1e-6_per_K": {"lowest": 3.3, "middle": 4.6, "highest": 1.4}, "thermal_pressure_at_300_K_MPa_per_K": 2.8, "zero_point_swelling_percent_of_volume": 0.88, "volume_at_300_K_Å3_per_atom": 12.96, "density_at_300_K_g_per_cm3": 3.68, "static_bulk_modulus_GPa": 104, "bulk_modulus_at_0_K_GPa": 100, "bulk_modulus_at_300_K_GPa": 98, "heat_capacity_at_constant_pressure_at_300_K_J_per_K_mol_atoms": 19.0, "specific_heat_at_300_K_J_per_g_K": 0.661, "calculated_wavevectors": [{"at": "q = (1/2, 0, 0)", "percent_of_zone": 50.0, "modes_as_cm-1_and_gruneisen_parameter": [[49, 0.3], [49, 0.3], [57, 1.2], [57, 1.2], [89, 1.6], [89, 1.6], [131, 0.1], [131, 0.1], [140, 0.4], [140, 0.4], [171, 1.27], [171, 1.27], [186, 0.31], [186, 0.31], [196, 1.22], [196, 1.22], [208, 0.71], [208, 0.71], [214, 1.9], [214, 1.9], [217, 1.55], [217, 1.55], [230, 2.16], [230, 2.16], [236, 1.06], [236, 1.06], [250, 2.01], [250, 2.01], [251, 1.32], [251, 1.32], [281, 1.72], [281, 1.72], [283, 2.23], [283, 2.23], [297, 1.4], [297, 1.4], [301, 1.81], [301, 1.81], [320, 2.02], [320, 2.02], [356, 1.65], [356, 1.65], [356, 0.95], [356, 0.95], [358, 1.08], [358, 1.08], [366, 1.64], [366, 1.64], [372, 1.28], [372, 1.28], [374, 1.52], [374, 1.52], [400, 1.28], [400, 1.28], [421, 1.21], [421, 1.21], [434, 1.52], [434, 1.52], [443, 0.92], [443, 0.92], [458, 0.72], [458, 0.72], [482, 0.67], [482, 0.67], [482, 0.91], [482, 0.91], [490, 1.04], [490, 1.04], [659, 0.48], [659, 0.48], [693, 0.57], [693, 0.57], [701, 0.53], [701, 0.53], [738, 0.53], [738, 0.53], [749, 0.6], [749, 0.6], [762, 0.69], [762, 0.69], [766, 0.72], [766, 0.72], [778, 0.61], [778, 0.61]]}, {"at": "q = (1/2, 0, 1/2)", "percent_of_zone": 50.0, "modes_as_cm-1_and_gruneisen_parameter": [[111, -0.9], [111, -0.9], [113, -0.3], [113, -0.3], [119, 0.8], [119, 0.8], [122, 1.3], [122, 1.3], [154, -0.2], [154, -0.2], [159, 1.0], [159, 1.0], [179, 0.55], [179, 0.55], [183, 0.71], [183, 0.71], [203, 1.13], [203, 1.13], [210, 1.58], [210, 1.58], [210, 1.2], [210, 1.2], [219, 1.6], [219, 1.6], [238, 2.26], [238, 2.26], [247, 1.56], [247, 1.56], [253, 1.78], [253, 1.78], [263, 1.99], [263, 1.99], [276, 2.36], [276, 2.36], [291, 2.37], [291, 2.37], [298, 2.33], [298, 2.33], [316, 2.07], [316, 2.07], [319, 1.76], [319, 1.76], [319, 1.56], [319, 1.56], [351, 0.82], [351, 0.82], [370, 0.64], [370, 0.64], [371, 1.54], [371, 1.54], [387, 1.63], [387, 1.63], [404, 1.69], [404, 1.69], [414, 1.06], [414, 1.06], [440, 1.12], [440, 1.12], [442, 1.01], [442, 1.01], [457, 0.93], [457, 0.93], [459, 0.5], [459, 0.5], [490, 1.01], [490, 1.01], [530, 0.97], [530, 0.97], [676, 0.51], [676, 0.51], [690, 0.45], [690, 0.45], [695, 0.56], [695, 0.56], [698, 0.56], [698, 0.56], [750, 0.55], [750, 0.55], [751, 0.55], [751, 0.55], [786, 0.72], [786, 0.72], [808, 0.7], [808, 0.7]]}]}, "structure": {"cell": {"a": 11.241, "b": 6.379, "c": 4.993}, "sites": [["Ca", "4c", 0.2255, 0.25, 0.488], ["Mg", "4a", 0, 0, 0], ["Ge", "4c", 0.42, 0.25, 0.9214], ["O", "4c", 0.0577, 0.25, 0.7559], ["O", "4c", 0.4209, 0.25, 0.2693], ["O", "8d", 0.1474, 0.5319, 0.2645]], "relaxed_in": "r²SCAN", "starting_structure": "a calculated one from the Materials Project"}, "ground_state": {"method": "r²SCAN", "program": "dft", "energy_above_hull_meV_per_atom": 0, "magnetic_order": "none"}, "notes_on_the_results": {"notes": ["As a check, a set that samples the zone more coarsely (one special wavevector, in a supercell of 56 atoms) gives a mean coefficient of 9.5 × 10⁻⁶/K and a mean Grüneisen parameter of 1.18, both at 300 K. Along an axis the two sets' coefficients differ by up to 0.7 × 10⁻⁶/K. Both sets were chosen by the learned potentials PET-OMAD and PET-MAD, which give 9.4 and 9.8 × 10⁻⁶/K for the mean coefficient at 300 K, on structures that the potentials relaxed and DFT didn't.", "In the coarser set of wavevectors, the Grüneisen parameters of the groups of modes differ by up to 0.11, and their mean frequencies by up to 2%.", "Modes with a negative Grüneisen parameter cancel 2% of what the rest adds to the mean coefficient. In the coarser set that share is 0%.", "In DFT the crystal has no imaginary mode at the wavevectors that were calculated for these numbers, near the volume that zero-point motion gives it. It is stable throughout the zone in the learned potentials PET-OMAD, PET-MAD and PET-OMat, on structures that the potentials relaxed and DFT didn't.", "A separate calculation of its harmonic spectrum, by frozen waves, found no imaginary mode at its own wavevectors."]}, "run_times": {"this_property": ["The learned potential PET-OMAD, relaxation, and quasi-harmonic phonons in supercells (28-atom unit cell): 11 min on 4 vCPUs (AMD EPYC).", "The learned potential PET-MAD, relaxation, and quasi-harmonic phonons in supercells (28-atom unit cell): 16 min on 4 vCPUs (AMD EPYC).", "The learned potential PET-OMat, relaxation, and quasi-harmonic phonons in supercells (28-atom unit cell): 11 min on 4 vCPUs (AMD EPYC).", "r²SCAN single point, 38 runs (28 atoms, 64 k-points): 18 to 34 s each on 4 vCPUs (AMD EPYC), summing to 13 min.", "r²SCAN single point, 228 runs (56 atoms): from 11 s (12 k-points) to 28 s (18 k-points) on 16 vCPUs (AMD EPYC), summing to 71 min.", "Together these used 22 vCPU-hours."]}}